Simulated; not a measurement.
{"formula": "Sr2CuO4", "space_group": "I4/mmm", "property": "phonon-limited electrical resistivity", "method": {"name": "Harmonic phonons and their coupling to the electrons by linear response in r²SCAN, without spin–orbit coupling, and then the Boltzmann equation, whose result our own script scales to the converged plasma energy", "program": "dft", "known_error": "In our tests it gave 0.35 to 1.6 times the measured resistivities of 37 compounds, and typically 0.85 times."}, "notes": ["The mesh of phonons stands for a supercell 15 Å wide. The electrons' smearing of 0.4 eV, with which the phonons were calculated, can hide a weak charge-density wave. For the sums over the Fermi surface, the phonons and their coupling were interpolated onto a much denser mesh.", "The resistivity that is given without an axis is the inverse of the conductivity's mean over directions, the mean free path is a mean too, and the plasma energy a root mean square.", "In our tests on 20 superconductors, λ in r²SCAN was typically 1.5 times the value inferred from experiment."], "caution": "Some of these results are doubtful; see the notes after them.", "values": {"resistivity_300K_microohm_cm": 32, "resistivity_by_axis_300K_microohm_cm": {"a": 22, "c": 620}, "resistivity_rise_300K_percent_per_K": 0.49, "resistivity_77K_microohm_cm": 1.1, "resistivity_of_8nm_wire_along_best_of_three_axes_300K_microohm_cm": 25, "current_weighted_mean_free_path_300K_nm": 8.4, "drude_lifetime_300K_fs": 13, "electronic_thermal_conductivity_by_wiedemann_franz_300K_W_per_m_K": 23, "plasma_energy_eV": 3.4, "plasma_energy_by_axis_eV": {"a": 4.1, "c": 0.61}, "root_mean_square_fermi_speed_1e6_m_per_s": 0.61, "states_of_both_spins_at_fermi_level_per_eV_per_atom": 0.15, "electron_phonon_coupling_lambda": 0.27, "transport_electron_phonon_coupling": 0.41, "phonon_energy_below_which_half_of_the_transport_coupling_lies_meV": 45, "phonon_energy_below_which_half_of_the_resistivity_at_77K_lies_meV": 26}, "structure": {"cell": {"a": 3.847, "c": 12.261}, "sites": [["Sr", "4e", 0, 0, 0.3592], ["Cu", "2a", 0, 0, 0], ["O", "4c", 0, 0.5, 0], ["O", "4e", 0, 0, 0.156]], "relaxed_in": "r²SCAN", "starting_structure": "a calculated one from the Materials Project"}, "ground_state": {"method": "r²SCAN", "program": "dft", "energy_above_hull_meV_per_atom": 33, "magnetic_order": "none"}, "notes_on_the_results": {"notes": ["The density of states is averaged over much less than 0.1 eV, and a mean over that range differs from it.", "In μΩ cm, the resistivity is 1207 times the transport coupling, λ_tr, over the square of the plasma energy in eV, times 0.78 for how fully 300 K excites the phonons, and times 0.95 for the rest: the current favours the states that scatter least, and the bands change within kT of the Fermi level. The rise with temperature and the value at 77 K are by Ziman's formula, which at 77 K lay 10 to 80% above the full Boltzmann equation in our tests.", "The wire is a square one along a, the best of three directions at right angles, whose walls scatter every electron diffusely. Wires in other directions may differ: in our two tests on cubic metals, they gave up to 7% more in NiAl, and about twice as much in ReO₃.", "The mean free path isn't scaled to the converged plasma energy, and its convergence with the mesh for the Fermi surface wasn't checked. With an eighth of the points on the mesh for the Fermi surface, the resistivity comes out 3% lower, and changes by up to 5% along single directions, and the wire's differs by 3%. The full mesh's density of states is within 3% of the converged one. There were 2 runs, in which the phonons' mesh, the k-points and the Fermi surface's mesh stood for supercells of the following widths. At 12, 35 and 85 Å, the softest phonons depended much on their interpolation, and λ was 0.26. The run at 15, 31 and 92 Å gave this result. At q = (0.5, 0, 0.5) in the reciprocal axes of the cell that is given, where a distortion would double the primitive cell, the phonons are merely interpolated, so an instability there could be missed.", "The remaining notes are on the crystal's structure and ground state.", "By the formula's charges, there are holes on its Cu or its anions, which r²SCAN may spread too far. So the real crystal may have moments or a gap, as most other salts with such holes do in our calculations."]}, "run_times": {"this_property": ["r²SCAN single point, 2 runs (7 atoms): 5 s (100 k-points) and 12 s (972 k-points) on 4 vCPUs (Intel Xeon).", "r²SCAN relaxation (7 atoms, 400 k-points, 4 steps): 13 s on 4 vCPUs (Intel Xeon).", "r²SCAN DFPT electron–phonon coupling with its ground state, Boltzmann resistivity and Eliashberg equations, 2 runs (7 atoms): 17 min (256 k-points, 32-point q-mesh, 6,912-point fine k- and q-mesh) and 19 min (9×9×9 k-mesh, 3×3×3 q-mesh, 22×22×22 fine k- and q-mesh) on 60 vCPUs (Intel Xeon).", "Together these used 35 vCPU-hours."]}}